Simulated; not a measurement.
{"formula": "MgScS2", "space_group": "R-3m", "property": "orbital make-up of the electronic states", "method": {"name": "r²SCAN, with Löwdin's projections of the states", "program": "our DFT code", "known_error": "In our tests on 61 crystals, our DFT code and VASP agreed within 0.05 eV on a centre and 1 point on a share nine times in ten, but another choice of orbitals often changes a share by 10 to 60% of itself, and typically moves a centre by 0.1 eV, or by 0.3 for an early metal's d and 0.7 for a metal's p."}, "notes": ["Our DFT code projects the states on free atoms' orbitals, made orthogonal by Löwdin's method, and our own script averages over energy, so counts and shares are approximate.", "A shell's centre is the mean energy of the middle 80% of its filled states, over all its element's atoms, and its marks are the means around their 10% and 90% points. Its count includes its share of the bonds, so a formally empty shell has one too.", "Energies are from the Fermi level, and states are counted down to −17 eV. A shell may have gaps between its marks, so its centre is a mean and needn't be a level. Weight in a distant band can pull a mark far out, and the centre too.", "Densities of states are of both spins, and are converged to about 5%, except beside narrow peaks and in dips. Those at the Fermi level are averaged over about 0.1 eV, so beside a steep edge they take in its tail.", "The rest of the states lies in shells that aren't named, such as most elements' outer s, or in no orbital, as between the atoms. Most metals' empty p shells aren't projected on, so their neighbours' counts and shares take in part of that weight.", "The d shell of Sc is wide enough to take in part of the neighbours' states, so its weight in the filled states and at the Fermi level can be too high."], "structure": {"cell": {"a": 3.639, "c": 18.508}, "sites": [["Mg", "3a", 0, 0, 0], ["Sc", "3b", 0, 0, 0.5], ["S", "6c", 0, 0, 0.2523]], "relaxed_in": "r²SCAN", "starting_structure": "a calculated one from the Alexandria database"}, "values": {"filled_shells": {"Sc 3d": {"electrons_per_atom": 2.0, "centre_eV": null, "lower_mark_eV": null, "upper_mark_eV": -0.1}, "S 3p": {"electrons_per_atom": 5.1, "centre_eV": -5.51, "lower_mark_eV": -7.2, "upper_mark_eV": -4.2}}, "states_at_the_fermi_level_per_eV_per_atom": 0.42, "mean_states_per_eV_per_atom_in_ranges_from_the_fermi_level": {"−1.5 to 0 eV": 0.17, "−0.3 to 0 eV": 0.38, "0 to 0.3 eV": 0.5, "0 to 1.5 eV": 0.64}, "shares_at_the_fermi_level_percent": {"Sc 3d": 81, "S 3p": 6, "the rest": 12}, "states_at_the_fermi_level_per_eV_per_atom_of_its_element": {"Sc 3d": 1.37, "S 3p": 0.053}}, "ground_state": {"method": "r²SCAN", "program": "our DFT code", "energy_above_hull_meV_per_atom": 91, "magnetic_order": "none"}, "notes_on_the_results": {"notes": ["Part of Sc 3d lies far down, among the s bands, which pull its lower mark down to −10.4 eV, and can pull its centre too, which comes out at −3.50 eV, so neither is given as a value.", "Within 1.5 eV of the Fermi level the density of states, per eV and atom and averaged over about 0.1 eV, is highest (1.01) at the upper end of that range. Unaveraged, it is under 0.002, as in a gap or a very light band, from about −3.27 to −1.17 eV."]}, "run_times": {"this_property": ["Our DFT code, r²SCAN single point with density of states (4 atoms, 11×11×11 k-mesh, 21×21×21 k-mesh for the density of states): 6 s on 16 vCPUs (AMD EPYC)."]}}